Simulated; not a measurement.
{"series": "Splitting the dimer of MH2(OiPr), in the gas", "what_changes": "the central atom, M", "about": "These values are gathered from the members' own records, and the series may have further members that aren't given here. A pair of members is compared in the methods that have both. The methods disagree on it if two put it in opposite orders, each by more than any stated margin, and it's otherwise too close to tell if one is within that margin. Signs are counted likewise. A percentage is null where the mean size is within the margin. Agreement between methods doesn't show that they're right.", "quantities": [{"quantity": "the reaction's enthalpy at 298 K, in kJ/mol", "methods_and_checks": ["Single points, in Gaussian bases, on PBE0-D3(BJ) structures, with shared vibrational and spin–orbit terms. CCSD(T) is in a triple-zeta basis, with MP2's correction to quadruple zeta. A member may never have been made. The check that follows covers only the members that are marked as within it. On 20 measured enthalpies of splitting dimers (halides of Li, Na, K, Al, Ga, In, Sn and Fe, and Al2Me6), ωB97M-V is off by a mean of 5 kJ/mol (3.1%), and passes the marks that were set beforehand."], "members": [{"member": "BH2(OiPr)", "note": "The dimer is bridged by 2 OiPr.", "ωB97M-V": 51.4, "PBE0-D3(BJ)": 55.1, "r²SCAN-D4": 51.6, "ωB97M(2)": 49.1, "CCSD(T)": 51.2}, {"member": "AlH2(OiPr)", "note": "The dimer is bridged by 2 OiPr.", "ωB97M-V": 253.8, "PBE0-D3(BJ)": 254.3, "r²SCAN-D4": 257.8, "ωB97M(2)": 248.7, "CCSD(T)": 255.0}, {"member": "GaH2(OiPr)", "note": "The dimer is bridged by 2 OiPr.", "ωB97M-V": 194.6, "PBE0-D3(BJ)": 188.5, "r²SCAN-D4": 195.0, "ωB97M(2)": 194.3, "CCSD(T)": 199.2}, {"member": "InH2(OiPr)", "note": "The dimer is bridged by 2 OiPr.", "ωB97M-V": 217.1, "PBE0-D3(BJ)": 205.0, "r²SCAN-D4": 212.7, "ωB97M(2)": 216.7, "CCSD(T)": 218.5}], "agreement": {"margin": 4.0, "all methods": {"on_each_member's_sign": {"agree": 4, "disagree": 0}, "on_each_pair's_order": {"agree": 6, "disagree": 0}}, "PBE0-D3(BJ) against ωB97M-V": {"on_each_member's_sign": {"agree": 4, "disagree": 0}, "on_each_pair's_order": {"agree": 6, "disagree": 0}, "mean_difference": -3.5, "mean_absolute_difference_as_percent_of_the_mean_size": 3.1, "mean_absolute_difference_in_changes_between_members_as_percent_of_their_mean_size": 8.6}, "r²SCAN-D4 against ωB97M-V": {"on_each_member's_sign": {"agree": 4, "disagree": 0}, "on_each_pair's_order": {"agree": 6, "disagree": 0}, "mean_difference": 0.05, "mean_absolute_difference_as_percent_of_the_mean_size": 1.3, "mean_absolute_difference_in_changes_between_members_as_percent_of_their_mean_size": 4.0}, "ωB97M(2) against ωB97M-V": {"on_each_member's_sign": {"agree": 4, "disagree": 0}, "on_each_pair's_order": {"agree": 6, "disagree": 0}, "mean_difference": -2.03, "mean_absolute_difference_as_percent_of_the_mean_size": 1.1, "mean_absolute_difference_in_changes_between_members_as_percent_of_their_mean_size": 2.6}, "CCSD(T) against ωB97M-V": {"on_each_member's_sign": {"agree": 4, "disagree": 0}, "on_each_pair's_order": {"agree": 6, "disagree": 0}, "mean_difference": 1.75, "mean_absolute_difference_as_percent_of_the_mean_size": 1.0, "mean_absolute_difference_in_changes_between_members_as_percent_of_their_mean_size": 2.3}}}]}